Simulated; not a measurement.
{"formula": "NiIBr4", "space_group": "C2/c", "property": "relaxed structure and formation energy", "method": {"name": "r²SCAN+U+rVV10 (U = 2.4 eV on Ni)", "program": "dft", "known_error": "On oxides and halides with a U in our tests, it missed measured formation enthalpies by 0.03 eV per atom and volumes by 2% on average. Its competing phases and elements may have used any of our builds. Put on one zero, their energies agreed within 0.13 meV per atom in nine of ten, but about one magnetic run in fifty ended in another state."}, "notes": ["DFT took every step of the relaxation. No distortion of lower symmetry was looked for, except any that an order of spins or orbitals brings, so the crystal may be unstable against one.", "The values with spin–orbit coupling rest on a further run, with no atom moved and the spins started along c. All the others leave it out.", "The hull is built from a list of measured and predicted phases of these elements, in the same method. Most of those were relaxed by a learned potential and then loosely by DFT, which in a few left the potential's cell as it was.", "The energies of the metals with a U, and of O₂, F₂ and Cl₂, each have a shift that is fitted to measured formation enthalpies.", "The states at the Fermi level are averaged over about 0.1 eV.", "A label such as Br1 counts that element's sites, in the structure's order.", "The formation energy is relative to Ni's fitted energy, solid I₂ and solid Br₂.", "Our list of phases has no other structure of this formula, so none was compared.", "r²SCAN+U+rVV10 can choose the wrong magnetic order, or give one to a crystal that really has none."], "caution": "Some of these results are doubtful; see the notes after them.", "values": {"formation_energy_eV_per_atom": -0.244, "energy_above_hull_meV_per_atom": 115, "band_gap_eV": 0.0, "states_at_fermi_level_per_eV_per_atom": 0.31, "unenhanced_sommerfeld_coefficient_mJ_per_K2_per_mol_of_atoms": 0.73, "density_g_per_cm3": 4.53, "volume_Å3_per_atom": 30.85, "magnetic_order": "ferromagnetic", "kind_of_order_is_decided_in_this_method": true, "net_moment_μB_per_formula_unit": 1.0, "formation_energy_with_spin_orbit_eV_per_atom": -0.251, "band_gap_with_spin_orbit_eV": 0.0, "states_at_fermi_level_with_spin_orbit_per_eV_per_atom": 0.41, "dimensions_of_bonding": 2, "is_polar": false, "nearest_neighbours_Å": {"Ni–Br": 2.49, "I–Br": 2.65}, "neighbours": {"Ni": "6 Br (4 at 2.49 and 2 at 2.61 Å) [NiBr₆ octahedron, angles 76 to 99°]", "I": "2 Br at 2.65 Å (166° apart)", "Br1": "1 Ni at 2.61 Å and 1 I at 2.65 Å (Ni–Br–I 121°)", "Br2": "2 Ni at 2.49 Å (93° apart)"}, "shortest_distances_of_other_pairs_Å": {"Ni–Ni": 3.59}, "lowest_mixture_of_other_formulas": [{"formula": "NiBr2", "space_group": "R-3m", "share_of_atoms": 0.5, "formation_energy_eV_per_atom": -0.666, "structure_is_from": "the Materials Project"}, {"formula": "IBr3", "space_group": "P-1", "share_of_atoms": 0.333, "formation_energy_eV_per_atom": -0.043, "structure_is_by_analogy": true}, {"formula": "IBr", "space_group": "Cmcm", "share_of_atoms": 0.167, "formation_energy_eV_per_atom": -0.07, "structure_is_from": "the Materials Project"}], "energy_above_that_mixture_meV_per_atom": 115}, "structure": {"cell": {"a": 8.466, "b": 15.598, "c": 6.468, "beta": 119.89}, "sites": [["Ni", "4e", 0, 0.0503, 0.25], ["I", "4e", 0, 0.6613, 0.25], ["Br", "8f", 0.1814, 0.1821, 0.2282], ["Br", "8f", 0.1975, 0.0535, 0.6908]], "relaxed_in": "r²SCAN+U+rVV10 (U = 2.4 eV on Ni)", "before_relaxation": {"source": "a calculated one from the Alexandria database", "space_group": "C2/c", "cell": {"a": 8.523, "b": 17.917, "c": 6.278, "beta": 112.87}, "sites": [["Ni", "4e", 0, 0.0507, 0.25], ["I", "4e", 0, 0.6414, 0.25], ["Br", "8f", 0.1728, 0.159, 0.2056], ["Br", "8f", 0.1752, 0.0445, 0.6543]]}}, "notes_on_the_results": {"notes": ["Through its 6 Br, Ni shares edges with 2 Ni. That count leaves out I.", "The strongest bonds, judged by their lengths, form layers, and the shortest contact between those is I–Br at 3.63 Å.", "Started from a learned potential's guess instead, DFT relaxes the crystal into another form, which isn't clearly lower.", "Occupations of the d shells' natural orbitals, out of 1 for each spin, with U = 2.4 eV on Ni: Ni, majority 1.00 × 3, 0.99, 0.97 and minority 1.00 × 2, 0.99, 0.25, 0.21.", "The electrons with a U may settle in several states, and this is the lowest that a search found in this cell.", "The crystal comes out as a metal with its U, which suits insulators: a U favours moments, and an order of charges or orbitals that would open a gap can be missed."]}, "run_times": {"relaxation_and_ground_state": ["The learned potential PET-OMat, first guess at the structure, which DFT may not use (12 atoms): 9 s on 4 vCPUs (Intel Xeon).", "r²SCAN+U+rVV10 single point, 10 runs (12 atoms): from 16 s (16 k-points, spin-polarised, light settings) to 38 s (24 k-points, spin-polarised) on 4 vCPUs (Intel Xeon), summing to 4.0 min.", "r²SCAN+U+rVV10 single point, 34 runs (spin-polarised, light settings): from 6 s (12 atoms, 60 k-points) to 63 s (24 atoms, 24 k-points) on 16 vCPUs, summing to 11 min.", "r²SCAN+U+rVV10 search for the lowest filling of the orbitals, 4 runs (12 atoms, spin-polarised, light settings): from 30 s (6 k-points) to 44 s (12 k-points) on 4 vCPUs (Intel Xeon), summing to 2.5 min.", "r²SCAN+U+rVV10 relaxation, 10 runs (spin-polarised): from 20 s (12 atoms, 40 k-points, 2 steps) to 1.7 min (24 atoms, 120 k-points, 2 steps) on 16 vCPUs, summing to 8.0 min.", "r²SCAN+U+rVV10 single point with band energies, 3 runs (12 atoms, 240 k-points, spin-polarised): from 35 s (bands at 30 k-points) to 54 s (bands at 76 k-points) on 16 vCPUs, summing to 2.1 min.", "r²SCAN+U+rVV10 single point with density of states (12 atoms, 63 k-points, 504-point k-mesh for the density of states, spin-polarised): 19 s on 16 vCPUs (AMD EPYC).", "r²SCAN+U+rVV10+SOC single point with density of states (12 atoms, 63 k-points, 504-point k-mesh for the density of states): 85 s on 16 vCPUs (Intel Xeon).", "Together these used 6.6 vCPU-hours."]}}